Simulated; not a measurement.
{"formula": "Y2Ir4ZnGa3", "space_group": "P-4m2", "property": "relaxed structure and formation energy", "method": {"name": "r²SCAN", "program": "our DFT code", "known_error": "On alloys and other crystals with few anions or none in our tests, it missed measured formation enthalpies by 0.05 eV per atom and volumes by 1.5% on average. Its competing phases and elements may have used any of our builds. Put on one zero, their energies agreed within 0.13 meV per atom in nine of ten, but about one magnetic run in fifty ended in another state."}, "notes": ["A learned potential took the relaxation's first steps, and DFT finished it. No distortion of lower symmetry was looked for, except any that an order of spins or orbitals brings, so the crystal may be unstable against one.", "The values with spin–orbit coupling rest on a further run, with no atom moved. All the others leave it out. In our tests on six compounds, our DFT code and VASP differed by 0.01 eV per atom on average in the coupling's effect on the formation energy.", "The hull is built from a list of measured and predicted phases of these elements, in the same method. Most of those were relaxed by a learned potential and then loosely by DFT, which in a few left the potential's cell as it was.", "In our tests the cohesive energies of 22 transition metals missed by 0.4 eV per atom on average, and a compound carries its elements' errors in proportion.", "The states at the Fermi level are averaged over about 0.1 eV.", "A label such as Ir1 counts that element's sites, in the structure's order.", "The formation energy is relative to hcp Y (ferromagnetic in r²SCAN, unlike the real metal; the moments lower that metal by about 40 meV per Y atom), fcc Ir, hcp Zn and α-Ga.", "Our list of phases has no other structure of this formula, so none was compared."], "values": {"formation_energy_eV_per_atom": -0.75, "energy_above_hull_meV_per_atom": 23, "cohesive_energy_eV_per_atom": 5.42, "band_gap_eV": 0.0, "states_at_fermi_level_per_eV_per_atom": 0.4, "unenhanced_sommerfeld_coefficient_mJ_per_K2_per_mol_of_atoms": 0.94, "density_g_per_cm3": 11.36, "volume_Å3_per_atom": 17.85, "magnetic_order": "none", "formation_energy_with_spin_orbit_eV_per_atom": -0.73, "band_gap_with_spin_orbit_eV": 0.0, "states_at_fermi_level_with_spin_orbit_per_eV_per_atom": 0.42, "dimensions_of_bonding": 3, "is_polar": false, "nearest_neighbours_Å": {"Ir–Ga": 2.42, "Ir–Zn": 2.5, "Y–Ga": 3.17}, "neighbours": {"Y": "6 Ga (4 at 3.17 and 2 at 3.39 Å), 8 Ir (4 at 3.19 and 4 at 3.24 Å) and 2 Zn at 3.39 Å", "Ir1 and Ir2": "4 Ga at 2.46 Å, 4 Ir at 2.97 Å and 4 Y at 3.19 Å [distorted cuboctahedron]", "Ir3": "3 Ga (1 at 2.42 and 2 at 2.50 Å), 2 Zn at 2.50 Å and 4 Y at 3.24 Å", "Zn": "4 Ir at 2.50 Å, 4 Ga at 2.97 Å and 4 Y at 3.39 Å [distorted cuboctahedron]", "Ga1": "4 Ir at 2.50 Å, 4 Zn at 2.97 Å and 4 Y at 3.39 Å [distorted cuboctahedron]", "Ga2": "5 Ir (1 at 2.42 and 4 at 2.46 Å) and 4 Y at 3.17 Å"}, "shortest_distances_of_other_pairs_Å": {"Ga–Ga": 3.94}, "lowest_mixture_of_other_formulas": [{"formula": "Y4Ir9Ga5", "space_group": "R-3m", "share_of_atoms": 0.471, "formation_energy_eV_per_atom": -0.817, "structure_is_from": "our own calculations"}, {"formula": "Y2Ir3Ga5", "space_group": "Ibam", "share_of_atoms": 0.338, "formation_energy_eV_per_atom": -0.843, "structure_is_from": "Alexandria"}, {"formula": "YIr2Zn3", "space_group": "P6/mmm", "share_of_atoms": 0.166, "formation_energy_eV_per_atom": -0.575, "structure_is_by_analogy": true}, {"formula": "Ir4Zn9", "space_group": "I4/mmm", "share_of_atoms": 0.025, "formation_energy_eV_per_atom": -0.305, "structure_is_from": "our own calculations"}], "energy_above_that_mixture_meV_per_atom": 23}, "structure": {"cell": {"a": 4.196, "c": 10.135}, "sites": [["Y", "2g", 0, 0.5, 0.2373], ["Ir", "1a", 0, 0, 0], ["Ir", "1b", 0.5, 0.5, 0], ["Ir", "2g", 0, 0.5, 0.6339], ["Zn", "1c", 0.5, 0.5, 0.5], ["Ga", "1d", 0, 0, 0.5], ["Ga", "2g", 0, 0.5, 0.8724]], "relaxed_in": "r²SCAN", "before_relaxation": {"source": "a calculated one from the Alexandria database", "space_group": "P-4m2", "cell": {"a": 4.183, "c": 10.44}, "sites": [["Y", "2g", 0, 0.5, 0.2399], ["Ir", "1a", 0, 0, 0], ["Ir", "1b", 0.5, 0.5, 0], ["Ir", "2g", 0, 0.5, 0.6377], ["Zn", "1c", 0.5, 0.5, 0.5], ["Ga", "1d", 0, 0, 0.5], ["Ga", "2g", 0, 0.5, 0.8713]]}}, "notes_on_the_results": {"notes": ["No lower state came from starting with parallel or opposed spins."]}, "run_times": {"relaxation_and_ground_state": ["The learned potential PET-MAD, first guess at the structure, which DFT may not use (10 atoms): 13 s on 4 vCPUs (AMD EPYC).", "Our DFT code, r²SCAN single point, 8 runs (10 atoms): from 14 s (196 k-points, light settings) to 31 s (196 k-points, spin-polarised, light settings) on 4 vCPUs (AMD EPYC), summing to 2.9 min.", "Our DFT code, r²SCAN single point, 4 runs (20 atoms, spin-polarised, light settings): from 19 s (98 k-points) to 30 s (108 k-points) on 16 vCPUs (AMD EPYC), summing to 95 s.", "Our DFT code, r²SCAN relaxation (10 atoms, 256 k-points, 5 steps): 13 s on 16 vCPUs (AMD EPYC).", "Our DFT code, r²SCAN single point with band energies (10 atoms, 256 k-points, bands at 126 k-points): 13 s on 16 vCPUs (AMD EPYC).", "Our DFT code, r²SCAN single point with density of states (10 atoms, 147 k-points, 1,176-point k-mesh for the density of states): 29 s on 4 vCPUs (AMD EPYC).", "Our DFT code, r²SCAN+SOC single point with density of states (10 atoms, 147 k-points, 1,176-point k-mesh for the density of states): 35 s on 16 vCPUs (AMD EPYC).", "Together these used 56 vCPU-minutes."]}}